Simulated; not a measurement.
{"formula": "Zn3PBr2F", "space_group": "Pm", "property": "band gap", "method": {"name": "HSE06, without phonons or spin–orbit coupling, but for the values that name the coupling", "program": "dft", "known_error": "In our tests on 150 semiconductors to which it gave 1 to 4 eV, HSE06 missed the measured gap by 0.3 eV on average, and was up to about 1 eV too narrow in ionic ones."}, "structure": {"cell": {"a": 6.433, "b": 3.988, "c": 6.893, "beta": 96.46}, "sites": [["Zn", "1a", 0, 0, 0], ["Zn", "1a", 0.4956, 0, 0.7491], ["Zn", "1b", 0.0287, 0.5, 0.5875], ["P", "1a", 0.1433, 0, 0.7153], ["Br", "1b", 0.0803, 0.5, 0.2174], ["Br", "1b", 0.6265, 0.5, 0.5585], ["F", "1a", 0.6969, 0, 0.9733]], "relaxed_in": "r²SCAN+rVV10", "starting_structure": "a calculated one, made by putting other elements into a structure from the Materials Project or the Crystallography Open Database and relaxing it with the learned potential PET-OMat"}, "values": {"band_gap_eV": 2.8, "gap_type": "direct", "valence_top_at": "Γ", "conduction_bottom_at": "Γ", "least_direct_gap_eV": 2.8, "band_gap_with_spin_orbit_eV": 2.8}, "ground_state": {"method": "r²SCAN+rVV10", "program": "dft", "energy_above_hull_meV_per_atom": 57, "band_gap_eV": 2.16, "magnetic_order": "none"}, "notes_on_the_results": {"notes": ["Spin–orbit coupling doesn't change the gap in r²SCAN on this structure, and so is taken not to change HSE06's."]}, "run_times": {"this_property": ["HSE06 single point with band energies (7 atoms, 54 k-points, bands at 3 k-points): 9 s on 16 vCPUs (AMD EPYC).", "r²SCAN single point, 2 runs (7 atoms): 6 s (54 k-points) and 17 s (240 k-points) on 4 vCPUs (Intel Xeon).", "r²SCAN single point with band energies, 2 runs (7 atoms, 54 k-points): 12 s (bands at 11 k-points) and 17 s (bands at 124 k-points) on 4 vCPUs (Intel Xeon).", "r²SCAN+SOC single point with band energies (7 atoms, 54 k-points, with a search for the band edges over many further k-points): 30 s on 16 vCPUs (Intel Xeon).", "Together these used 14 vCPU-minutes.", "Of these, the runs added for a study of the band edges with spin–orbit coupling (methods run: r²SCAN, r²SCAN+SOC) used 11 vCPU-minutes.", "A calculation may also rest on runs that weren't added for it."]}}